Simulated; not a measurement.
{"formula": "SiC", "space_group": "R3m", "property": "band gap under pressure", "method": {"name": "r²SCAN, from cells of slightly less and more volume with the shape and atoms relaxed, at 0 K", "program": "our DFT code", "known_error": "In our tests of r²SCAN on nine mostly stiff crystals without moments, the gap's dE/d ln V was on average 1.0 eV from the measured one and its dE/dP 7 meV per GPa, though a soft crystal's error per GPa can be many times that."}, "notes": ["The remaining notes are on the crystal's structure and ground state.", "The gap in r²SCAN is typically 20 to 30% too narrow, by our tests."], "caution": "Some of these results are doubtful; see the notes after them.", "values": {"gap_slope_with_pressure_meV_per_GPa": 0.3, "gap_slope_with_log_volume_eV": -0.07, "least_direct_gap_slope_with_log_volume_eV": -0.39, "hydrostatic_bulk_modulus_GPa": 228}, "measured": ["Measured on SiC (cubic, F-43m): bulk modulus 225 GPa.", "Measured on SiC (β (3C), F-43m): bulk modulus 225 GPa (298 K, from elastic constants).", "Measured on SiC (phase not stated): bulk modulus 224 GPa.", "Measured on SiC (3C, F-43m): pressure slope of the gap -3.4 meV/GPa (indirect gap, linear coefficient, optical absorption).", "Measured on SiC (3C, F-43m): pressure slope of the gap -4 meV/GPa (indirect gap, initial slope at zero pressure, corrected for TO(X) phonon shift, optical absorption)."], "structure": {"cell": {"a": 3.078, "c": 83.093}, "sites": [["Si", "3a", 0, 0, 0], ["Si", "3a", 0, 0, 0.0606], ["Si", "3a", 0, 0, 0.1213], ["Si", "3a", 0, 0, 0.2424], ["Si", "3a", 0, 0, 0.3031], ["Si", "3a", 0, 0, 0.4243], ["Si", "3a", 0, 0, 0.5152], ["Si", "3a", 0, 0, 0.6061], ["Si", "3a", 0, 0, 0.697], ["Si", "3a", 0, 0, 0.8182], ["Si", "3a", 0, 0, 0.8788], ["C", "3a", 0, 0, 0.0227], ["C", "3a", 0, 0, 0.0833], ["C", "3a", 0, 0, 0.144], ["C", "3a", 0, 0, 0.2652], ["C", "3a", 0, 0, 0.3258], ["C", "3a", 0, 0, 0.4471], ["C", "3a", 0, 0, 0.538], ["C", "3a", 0, 0, 0.6289], ["C", "3a", 0, 0, 0.7198], ["C", "3a", 0, 0, 0.8409], ["C", "3a", 0, 0, 0.9016]], "relaxed_in": "r²SCAN", "starting_structure": "a calculated one from the Materials Project"}, "ground_state": {"method": "r²SCAN", "program": "our DFT code", "energy_above_hull_meV_per_atom": 0, "band_gap_eV": 2.35, "magnetic_order": "none"}, "notes_on_the_results": {"notes": ["With 2% less and more volume (steps of 0.02 in ln V), and the shape and atoms relaxed, the pressure changes by +4.73 and −4.38 GPa, which is a bulk modulus of 228 GPa. Each 1% of volume changes a by 0.33% and c by 0.33%.", "The r²SCAN gap changes by +1 meV when squeezed and by −2 meV when stretched, so dE/d ln V is −0.07 eV and dE/dP is 0.3 meV per GPa.", "The least direct gap changes by +7 meV when squeezed and by −8 meV when stretched, so its dE/d ln V is −0.39 eV and its dE/dP is 1.7 meV per GPa.", "A slope of under 1 eV in the volume is within the method's error, so even its sign is unsure.", "The remaining notes are on the crystal's structure and ground state.", "Another structure of this formula is level with the crystal within the error of its estimate. The estimate rests on a stored DFT result in VASP's r²SCAN, shifted by a fit to the scale of our DFT code's r²SCAN. Only the shift depends on a structure that a learned potential relaxed."]}, "run_times": {"this_property": ["Our DFT code, r²SCAN relaxation in a fixed cell, 5 runs (22 atoms, 169 k-points): from 6 s (1 step) to 11 s (4 steps) on 16 vCPUs (AMD EPYC), summing to 44 s.", "Our DFT code, r²SCAN single point with band energies, 3 runs (22 atoms, 64 k-points, bands at 21 k-points): 13 to 14 s each on 4 vCPUs (AMD EPYC), summing to 40 s.", "Together these used 14 vCPU-minutes."]}}